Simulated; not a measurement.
{"formula": "LiCe5Te8", "space_group": "C2", "property": "orbital make-up of the electronic states", "method": {"name": "r²SCAN+rVV10, with Löwdin's projections of the states", "program": "our DFT code", "known_error": "In our tests on 61 crystals, our DFT code and VASP agreed within 0.05 eV on a centre and 1 point on a share nine times in ten, but another choice of orbitals often changes a share by 10 to 60% of itself, and typically moves a centre by 0.1 eV, or by 0.3 for an early metal's d and 0.7 for a metal's p."}, "notes": ["Our DFT code projects the states on free atoms' orbitals, made orthogonal by Löwdin's method, and our own script averages over energy, so counts and shares are approximate.", "The values leave out spin–orbit coupling.", "The remaining notes are on the crystal's structure and ground state.", "r²SCAN leaves the 4f electron of trivalent Ce at the Fermi level, which can make an insulator a metal. A partly filled 4f shell has several states in r²SCAN, and a calculation can end in one that is up to 0.1 eV per atom above the lowest.", "r²SCAN+rVV10 can choose the wrong magnetic order, or give one to a crystal that really has none."], "caution": "The crystal's structure or ground state is in some doubt; see the notes after the results.", "structure": {"cell": {"a": 13.422, "b": 9.674, "c": 9.497, "beta": 134.95}, "sites": [["Li", "2a", 0, 0, 0], ["Ce", "2b", 0, 0.7949, 0.5], ["Ce", "4c", 0.1244, 0.4133, 0.8722], ["Ce", "4c", 0.2449, 0.1727, 0.6185], ["Te", "4c", 0.0725, 0.089, 0.7561], ["Te", "4c", 0.0752, 0.7331, 0.8963], ["Te", "4c", 0.1793, 0.3553, 0.2557], ["Te", "4c", 0.1835, 0.4978, 0.613]], "relaxed_in": "r²SCAN+rVV10", "starting_structure": "a calculated one from the Alexandria database"}, "values": {"filled_shells": null, "shares_of_the_band_edges_percent": null}, "ground_state": {"method": "r²SCAN+rVV10", "program": "our DFT code", "energy_above_hull_meV_per_atom": 9, "magnetic_order": "ferrimagnetic"}, "notes_on_the_results": {"notes": ["A run for this analysis departs from the ground state's: a moment differs by 2.07 μB. So one of the two isn't converged, or they are in different states. For that reason its figures, which follow, don't count as the crystal's values. Filled states per atom, of the shells that this analysis covers, with their centre, and in brackets their mean energies around the 10% and the 90% mark: Ce 5d, 1.9 electrons at −2.99 eV (−9.17 to −1.12); Ce 4f, 1.2 electrons at −0.18 eV (−1.49 to −0.02); Te 5s, 1.7 electrons at −10.76 eV (−11.30 to −9.73); Te 5p, 4.5 electrons at −2.39 eV (−3.86 to −0.90). Energies are from the valence-band top, and states are counted down to −12 eV, or −17 for Ce 5d, Te 5s and Te 5p. A shell may have gaps between its marks, and a little weight in a distant band can pull either one far out. The d shell of Ce is wide enough to take in part of its neighbours' states, so its count can be too high.", "A run for this analysis departs from the ground state's: a moment differs by 2.07 μB. So one of the two isn't converged, or they are in different states. For that reason its figures, which follow, don't count as the crystal's values. States within 0.3 eV of the valence-band top: 97% Ce 4f, 1% Te 5p and 1% Ce 5d. The highest filled state itself is 97% Ce 4f and 3% Te 5p. States within 0.3 eV of the conduction-band bottom: 92% Ce 4f, 5% Ce 5d and 2% Te 5p. The lowest empty state itself is 82% Ce 4f, 15% Ce 5d and 1% Te 5p. The analysis covers only Ce 5d, Ce 4f, Te 5s and Te 5p, so any other shell, such as the s of Li and Ce, counts among the other orbitals, however large its part. The other spin's edge lies 0.01 eV below the top and 0.03 eV above the bottom. The top and the bottom have the same spin.", "The remaining notes are on the crystal's structure and ground state.", "The crystal's relaxation began in space group I-4 with 14 atoms in the primitive cell, and didn't keep that symmetry.", "Beside the open 4f shell of trivalent Ce, the gap in r²SCAN+rVV10 usually opens at the 4f levels, and one of this size was typically a third of HSE06's in our tests."]}, "run_times": {"this_property": ["Our DFT code, r²SCAN+rVV10 single point with density of states, with its SCF unconverged, 2 runs (14 atoms, 576-point k-mesh for the density of states, spin-polarised): 20 min (5×5×5 k-mesh) and 33 min (6×6×6 k-mesh) on 16 vCPUs (Intel Xeon).", "Our DFT code, r²SCAN+rVV10 single point with density of states, 2 runs (14 atoms, 576-point k-mesh for the density of states, spin-polarised): 24 min (5×5×5 k-mesh) and 42 min (6×6×6 k-mesh) on 32 vCPUs (Intel Xeon).", "Together these used 49 vCPU-hours."]}}